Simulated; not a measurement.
{"formula": "K3SbS4", "space_group": "Cmc2_1", "property": "relaxed structure and ground state", "method": {"name": "optB86b-vdW", "program": "VASP 6.6.1", "in_general": "The crystal is relaxed with density functional theory in VASP, a plane-wave PAW code, using optB86b-vdW, a nonlocal van der Waals functional, with spin. DFT starts from a learned potential's guess (PET-MAD or PET-OMat) where that lies near the starting structure, and from the starting structure too where the guess goes far. A few collinear magnetic orders are tried wherever a moment survives, and the relaxation keeps the starting symmetry unless such an order lowers it. All this is at 0 K, for perfectly ordered crystals, without zero-point energy, spin–orbit coupling or a Hubbard U. VASP gives the energies, forces and stresses, and our own optimiser moves the atoms and the cell, with the stress corrected for the finite cutoff."}, "values": {"volume_Å3_per_atom": 28.35, "density_g_per_cm3": 2.69, "formation_energy_eV_per_atom": -0.972, "band_gap_eV": 2.09, "least_direct_gap_eV": 2.09, "magnetic_order": "none"}, "structure": {"cell": {"a": 10.597, "b": 11.199, "c": 7.645}, "sites": [["K", "4a", 0, 0.2066, 0], ["K", "8b", 0.2258, 0.4729, 0.0103], ["Sb", "4a", 0, 0.2542, 0.5005], ["S", "4a", 0, 0.0676, 0.3509], ["S", "4a", 0, 0.4132, 0.2941], ["S", "8b", 0.1824, 0.2686, 0.6794]], "relaxed_in": "optB86b-vdW", "starting_structure": "a measured one from the Crystallography Open Database", "before_relaxation": {"space_group": "Cmc2_1", "cell": {"a": 10.712, "b": 11.289, "c": 7.705}, "sites": [["K", "4a", 0, 0.2007, 0], ["K", "8b", 0.2232, 0.4699, 0.0078], ["Sb", "4a", 0, 0.2547, 0.4996], ["S", "4a", 0, 0.071, 0.3553], ["S", "4a", 0, 0.4091, 0.2957], ["S", "8b", 0.1778, 0.2692, 0.6748]]}}, "measured": ["Measured at an unlisted temperature: a = 10.712 Å, b = 11.289 Å and c = 7.705 Å (Bensch and Dürichen, Zeitschrift für Kristallographie - New Crystal Structures 212, 95, 1997; COD 8103946). The relaxed volume is 2.6% smaller. In the measured cell, the relaxed fractional coordinates put every atom within 0.07 Å of its measured place."], "notes_on_the_results": {"notes": ["Relaxed K₃SbS₄: space group Cmc2_1, 16 atoms in the primitive cell, 28.35 Å³ per atom, 2.69 g/cm³", "Neighbours: K1 has 7 S at 3.10 to 3.65 Å. K2 has 6 S at 3.15 to 3.44 Å [1 more S at 4.04 Å]. Sb has 4 S (2 at 2.37 and 2 at 2.38 Å) [SbS₄ tetrahedron]. S1 has 1 Sb at 2.38 Å and 4 K (1 at 3.10, 2 at 3.18 and 1 at 3.27 Å). S2 has 1 Sb at 2.38 Å and 5 K (2 at 3.18, 1 at 3.23 and 2 at 3.30 Å). S3 has 1 Sb at 2.37 Å and 5 K at 3.15 to 3.65 Å. The shortest K–K distance is 3.82 Å and K–Sb 3.86 Å.", "Formation energy: −0.972 eV per atom, from bcc K (space group Im-3m), rhombohedral Sb (space group R-3m) and orthorhombic S₈ (space group Fddd).", "Magnetism: no moments survive from a start with parallel spins.", "Band gap (optB86b-vdW): 2.09 eV, direct, at Γ."]}, "run_times": {"this_calculation": ["VASP, optB86b-vdW single point, 2 runs (16 atoms): 99 s (48 k-points) and 1.8 min (16 k-points, spin-polarised, light settings) on 32 vCPUs.", "The learned potential PET-OMat, finite-difference Hessian to precondition DFT's relaxation (16 atoms): 9 s on 4 vCPUs (Intel Xeon).", "VASP, optB86b-vdW relaxation (16 atoms, 16 k-points, 5 steps): 4.3 min on 32 vCPUs (AMD EPYC).", "VASP, optB86b-vdW single point with band energies (16 atoms, 3×3×3 k-mesh, bands at 37 k-points): 5.7 min on 32 vCPUs (AMD EPYC).", "Together these used 7.2 vCPU-hours."]}}